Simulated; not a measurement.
{"formula": "TlAsS2", "space_group": "P2_1/c", "property": "relaxed structure and ground state", "method": {"name": "vdW-DF2", "program": "VASP 6.6.1", "in_general": "The crystal is relaxed with density functional theory in VASP, a plane-wave PAW code, using vdW-DF2, a nonlocal van der Waals functional, with spin. DFT starts from a learned potential's guess (PET-MAD or PET-OMat) where that lies near the starting structure, and from the starting structure too where the guess goes far. A few collinear magnetic orders are tried wherever a moment survives, and the relaxation keeps the starting symmetry unless such an order lowers it. All this is at 0 K, for perfectly ordered crystals, without zero-point energy, spin–orbit coupling or a Hubbard U. VASP gives the energies, forces and stresses, and our own optimiser moves the atoms and the cell, with the stress corrected for the finite cutoff.", "caveats": ["Spin–orbit coupling, which is left out, may narrow this gap. In our tests on 202 insulators with thallium, pooled over methods from PBE and r²SCAN to hybrids and G₀W₀, it took 0.15 eV off the gap in the median, and up to 1.0."]}, "values": {"volume_Å3_per_atom": 30.74, "density_g_per_cm3": 4.64, "formation_energy_eV_per_atom": -0.369, "band_gap_eV": 1.54, "least_direct_gap_eV": 1.54, "magnetic_order": "none"}, "structure": {"cell": {"a": 6.437, "b": 12.039, "c": 13.194, "beta": 105.81}, "sites": [["Tl", "4e", 0.1566, 0.1778, 0.0607], ["Tl", "4e", 0.2706, 0.564, 0.8926], ["As", "4e", 0.2271, 0.6592, 0.1977], ["As", "4e", 0.4604, 0.0966, 0.8575], ["S", "4e", 0.1969, 0.5643, 0.6484], ["S", "4e", 0.2631, 0.0396, 0.6791], ["S", "4e", 0.2864, 0.6789, 0.3719], ["S", "4e", 0.4233, 0.2078, 0.3294]], "relaxed_in": "vdW-DF2", "starting_structure": "a measured one from the Crystallography Open Database", "before_relaxation": {"space_group": "P2_1/c", "cell": {"a": 6.114, "b": 11.313, "c": 12.296, "beta": 104.21}, "sites": [["Tl", "4e", 0.1628, 0.1879, 0.0523], ["Tl", "4e", 0.2644, 0.5557, 0.8989], ["As", "4e", 0.227, 0.6649, 0.1948], ["As", "4e", 0.466, 0.0863, 0.8647], ["S", "4e", 0.188, 0.557, 0.651], ["S", "4e", 0.271, 0.039, 0.683], ["S", "4e", 0.285, 0.689, 0.378], ["S", "4e", 0.425, 0.212, 0.333]]}}, "measured": ["Measured at an unlisted temperature: a = 6.114 Å, b = 11.313 Å, c = 12.296 Å and β = 104.21° (Balić-Žunić et al., Neues Jahrbuch für Mineralogie, Abhandlungen 168, 213, 1995; COD 9011731). The relaxed volume is 19.3% larger. In the measured cell, the relaxed fractional coordinates put every atom within 0.17 Å of its measured place."], "notes_on_the_results": {"notes": ["Relaxed TlAsS₂: space group P2_1/c, 32 atoms in the primitive cell, 30.74 Å³ per atom, 4.64 g/cm³", "Neighbours: Tl1 has 6 S at 3.12 to 3.73 Å [1 more S at 4.13 Å]. Tl2 has 5 S at 3.11 to 3.58 Å [2 more S at 3.99 to 4.05 Å]. As1 and As2 have 3 S at 2.24 to 2.45 Å [AsS₃ trigonal pyramid]. S1 and S3 have 1 As at 2.24 to 2.26 Å and 3 Tl at 3.11 to 3.45 Å. S2 has 2 As at 2.42 and 2.45 Å (103° apart) and 3 Tl (1 at 3.32, 1 at 3.40 and 1 at 3.73 Å). S4 has 2 As at 2.39 and 2.44 Å (102° apart) and 2 Tl at 3.51 and 3.58 Å. The shortest Tl–Tl distance is 3.82 Å and Tl–As 3.85 Å.", "DFT ends in this structure both from the starting structure and from a learned potential's guess.", "Formation energy: −0.369 eV per atom, from hcp Tl (space group P6_3/mmc), grey As (space group R-3m) and orthorhombic S₈ (space group Fddd).", "Magnetism: no moments survive from a start with parallel spins.", "Band gap (vdW-DF2): 1.54 eV, direct, at the zone-boundary point k = (0.5, 0, 0). Spin–orbit coupling, which is left out, may narrow this gap. In our tests on 202 insulators with thallium, pooled over methods from PBE and r²SCAN to hybrids and G₀W₀, it took 0.15 eV off the gap in the median, and up to 1.0. Here k is in the reciprocal axes of the conventional cell."]}, "run_times": {"this_calculation": ["The learned potential PET-MAD, first guess at the structure, which DFT may not use (32 atoms): 12 s on 4 vCPUs (Intel Xeon).", "VASP, vdW-DF2 single point, 2 runs (32 atoms, 6 k-points, spin-polarised, light settings): 3.9 to 11 min each on 32 vCPUs (AMD EPYC).", "The learned potential PET-OMat, finite-difference Hessian to precondition DFT's relaxation, 4 runs (32 atoms): 11 to 16 s each on 4 vCPUs (Intel Xeon), summing to 53 s.", "VASP, vdW-DF2 relaxation, 4 runs (32 atoms): from 4.4 min (4 k-points, 3 steps) to 23 min (24 k-points, 4 steps) on 32 vCPUs, summing to 52 min.", "VASP, vdW-DF2 single point with band energies (32 atoms, 12 k-points, bands at 83 k-points): 20 min on 32 vCPUs (AMD EPYC).", "Together these used 46 vCPU-hours."]}}